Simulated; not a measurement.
{"series": "HfO2 with 2n In on cation sites and n anion vacancies, in a cell of 32 formula units, stress-free", "what_changes": "the number n", "about": "These values are gathered from the members' own records, and the series may have further members that aren't given here. A pair of members is compared in the methods that have both. The methods disagree on it if two put it in opposite orders, each by more than any stated margin, and it's otherwise too close to tell if one is within that margin. Signs are counted likewise. A percentage is null where the mean size is within the margin. Agreement between methods doesn't show that they're right.", "quantities": [{"quantity": "the monoclinic (P2₁/c) phase's energy over the polar phase's, in meV per formula unit", "methods_and_checks": ["DFT, from structures that the learned potential PET-MAD proposed. Each semilocal functional has its own relaxations, and any other method is a single point on those of r²SCAN+rVV10. The nearest checks against measurements follow, for r²SCAN+rVV10. The tetragonal phase's energy over the monoclinic's at 0 K, against the heats of that change in hot HfO2 and ZrO2: 28% too high on 2 values (mark 30%); the change is 98% off. This missed our marks. Whether the dopants with which one lab found a high remanent polarisation (Y, La, Sr, Ba, Nd, Sm and Er) favour polar over monoclinic HfO2, at 6.25%, more than those with a low one (Al, Ga, In, Mg, Co and Ni): 42 of 42 pairs go the right way. This met our marks. The order within either group wasn't tested. Which way HfO2's phases move with more Y, Sr, Ba, Mg or Ce, against experiment: 5 of 6 go the right way. This met our marks. The wrong one is Mg's."], "members": [{"member": "n = 0 (Hf32O64)", "r²SCAN+rVV10": -44.2, "r²SCAN": -61.7, "PBEsol": -60.8, "LDA": -49.6, "HSE06": -69.3, "RPA@r²SCAN": -45.1}, {"member": "n = 1 (Hf30In2O63)", "r²SCAN+rVV10": -42.6, "r²SCAN": -59.2, "PBEsol": -57.0, "LDA": -46.2, "HSE06": -67.6}, {"member": "n = 2 (Hf28In4O62)", "r²SCAN": -54.9, "PBEsol": -52.0, "LDA": -40.5, "HSE06": -65.0}, {"member": "n = 3 (Hf26In6O61)", "r²SCAN": -52.8, "PBEsol": -49.8, "LDA": -37.2, "HSE06": -64.4}]}, {"quantity": "the tetragonal (P4₂/nmc) phase's energy over the polar phase's, in meV per formula unit", "methods_and_checks": ["DFT, from structures that the learned potential PET-MAD proposed. Each semilocal functional has its own relaxations, and any other method is a single point on those of r²SCAN+rVV10. The nearest checks against measurements follow, for r²SCAN+rVV10. The tetragonal phase's energy over the monoclinic's at 0 K, against the heats of that change in hot HfO2 and ZrO2: 28% too high on 2 values (mark 30%); the change is 98% off. This missed our marks. Whether the dopants with which one lab found a high remanent polarisation (Y, La, Sr, Ba, Nd, Sm and Er) favour polar over monoclinic HfO2, at 6.25%, more than those with a low one (Al, Ga, In, Mg, Co and Ni): 42 of 42 pairs go the right way. This met our marks. The order within either group wasn't tested. Which way HfO2's phases move with more Y, Sr, Ba, Mg or Ce, against experiment: 5 of 6 go the right way. This met our marks. The wrong one is Mg's."], "members": [{"member": "n = 0 (Hf32O64)", "r²SCAN+rVV10": 81.3, "r²SCAN": 82.7, "PBEsol": 75.3, "LDA": 68.3, "HSE06": 77.2, "RPA@r²SCAN": 74.4}, {"member": "n = 1 (Hf30In2O63)", "note": "Its own record lists a doubt. The cell that is listed as tetragonal is so only on average. It has distorted with the cell's own period, and only 57% of the Hf and Zr that could have eight bonds keep them. An undistorted tetragonal phase would lie higher.", "r²SCAN+rVV10": 49.8, "r²SCAN": 49.8, "PBEsol": 43.8, "LDA": 39.9, "HSE06": 44.9}, {"member": "n = 2 (Hf28In4O62)", "note": "Its own record lists a doubt. The cell that is listed as tetragonal is so only on average. It has distorted with the cell's own period, and only 48% of the Hf and Zr that could have eight bonds keep them. An undistorted tetragonal phase would lie higher.", "r²SCAN": 13.1, "PBEsol": 9.5, "LDA": 1.4, "HSE06": 12.2}, {"member": "n = 3 (Hf26In6O61)", "note": "Its own record lists a doubt. The cell that is listed as tetragonal is so only on average. It has distorted with the cell's own period, and only 43% of the Hf and Zr that could have eight bonds keep them. An undistorted tetragonal phase would lie higher.", "r²SCAN": -18.9, "PBEsol": -21.1, "LDA": -28.2, "HSE06": -18.9}]}, {"quantity": "the polar phase's gap, in eV", "methods_and_checks": ["DFT, from structures that the learned potential PET-MAD proposed. Each semilocal functional has its own relaxations, and any other method is a single point on those of r²SCAN+rVV10. The gap counts a defect's level. The nearest checks against measurements follow. The HSE06 gap, against a film of Hf0.5Zr0.5O2: 6% too high on 1 value (mark 10%). This met our marks."], "members": [{"member": "n = 0 (Hf32O64)", "r²SCAN+rVV10": 4.98, "r²SCAN": 4.98, "PBEsol": 4.38, "LDA": 4.37, "HSE06": 6.14, "G₀W₀@r²SCAN": 6.47}, {"member": "n = 1 (Hf30In2O63)", "r²SCAN+rVV10": 3.94, "r²SCAN": 4.01, "PBEsol": 3.49, "LDA": 3.48, "HSE06": 5.07}, {"member": "n = 2 (Hf28In4O62)", "r²SCAN+rVV10": 3.87, "r²SCAN": 3.92, "PBEsol": 3.31, "LDA": 3.35, "HSE06": 4.96}, {"member": "n = 3 (Hf26In6O61)", "r²SCAN+rVV10": 3.4, "r²SCAN": 3.44, "PBEsol": 2.83, "LDA": 2.87, "HSE06": 4.48}], "agreement": {"margin": 0.03, "all methods": {"on_each_member's_sign": {"agree": 4, "disagree": 0}, "on_each_pair's_order": {"agree": 6, "disagree": 0}}, "r²SCAN against r²SCAN+rVV10": {"on_each_member's_sign": {"agree": 4, "disagree": 0}, "on_each_pair's_order": {"agree": 6, "disagree": 0}, "mean_difference": 0.04, "mean_absolute_difference_as_percent_of_the_mean_size": 1.0, "mean_absolute_difference_in_changes_between_members_as_percent_of_their_mean_size": 4.6}, "PBEsol against r²SCAN+rVV10": {"on_each_member's_sign": {"agree": 4, "disagree": 0}, "on_each_pair's_order": {"agree": 6, "disagree": 0}, "mean_difference": -0.545, "mean_absolute_difference_as_percent_of_the_mean_size": 13.5, "mean_absolute_difference_in_changes_between_members_as_percent_of_their_mean_size": 9.6}, "LDA against r²SCAN+rVV10": {"on_each_member's_sign": {"agree": 4, "disagree": 0}, "on_each_pair's_order": {"agree": 6, "disagree": 0}, "mean_difference": -0.53, "mean_absolute_difference_as_percent_of_the_mean_size": 13.1, "mean_absolute_difference_in_changes_between_members_as_percent_of_their_mean_size": 9.6}, "HSE06 against r²SCAN+rVV10": {"on_each_member's_sign": {"agree": 4, "disagree": 0}, "on_each_pair's_order": {"agree": 6, "disagree": 0}, "mean_difference": 1.11, "mean_absolute_difference_as_percent_of_the_mean_size": 27.5, "mean_absolute_difference_in_changes_between_members_as_percent_of_their_mean_size": 5.8}}}, {"quantity": "the barrier to uniform reversal by the tetragonal structure, in meV per formula unit", "methods_and_checks": ["DFT, from structures that the learned potential PET-MAD proposed. Each semilocal functional has its own relaxations, and any other method is a single point on those of r²SCAN+rVV10. A barrier is its top over the starting state, so it leaves out the larger climb from any lower structure on the way. Barriers have no measured values. The nearest checks against measurements follow, for r²SCAN+rVV10. The steepest slope of a uniform reversal's energy against its polarisation, on the route where it's least, against the coercive fields along c of (111) HfO2 films with Ce, Y or Zr: 7.7 times as large on 5 values (mark 50%). This missed our marks. Films switch by nuclei and moving walls."], "members": [{"member": "n = 0 (Hf32O64)", "r²SCAN+rVV10": 85.6, "r²SCAN": 84.6, "PBEsol": 79.8, "LDA": 78.9, "HSE06": 80.2, "RPA@r²SCAN": 83.9}, {"member": "n = 1 (Hf30In2O63)", "r²SCAN+rVV10": 65.5, "r²SCAN": 66.2, "PBEsol": 61.5, "LDA": 59.0, "HSE06": 62.8}, {"member": "n = 2 (Hf28In4O62)", "r²SCAN+rVV10": 65.2, "r²SCAN": 66.3, "PBEsol": 61.5, "LDA": 60.0, "HSE06": 62.7}, {"member": "n = 3 (Hf26In6O61)", "note": "No value, as the reversed state relaxed to a structure nearer to the tetragonal phase."}], "agreement": {"margin": 2.0, "all methods": {"on_each_member's_sign": {"agree": 3, "disagree": 0}, "on_each_pair's_order": {"agree": 2, "disagree": 0, "too_close_to_tell": 1}}, "r²SCAN against r²SCAN+rVV10": {"on_each_member's_sign": {"agree": 3, "disagree": 0}, "on_each_pair's_order": {"agree": 2, "disagree": 0, "too_close_to_tell": 1}, "mean_difference": 0.267, "mean_absolute_difference_as_percent_of_the_mean_size": 1.3, "mean_absolute_difference_in_changes_between_members_as_percent_of_their_mean_size": 10.3}, "PBEsol against r²SCAN+rVV10": {"on_each_member's_sign": {"agree": 3, "disagree": 0}, "on_each_pair's_order": {"agree": 2, "disagree": 0, "too_close_to_tell": 1}, "mean_difference": -4.5, "mean_absolute_difference_as_percent_of_the_mean_size": 6.2, "mean_absolute_difference_in_changes_between_members_as_percent_of_their_mean_size": 10.3}, "LDA against r²SCAN+rVV10": {"on_each_member's_sign": {"agree": 3, "disagree": 0}, "on_each_pair's_order": {"agree": 2, "disagree": 0, "too_close_to_tell": 1}, "mean_difference": -6.13, "mean_absolute_difference_as_percent_of_the_mean_size": 8.5, "mean_absolute_difference_in_changes_between_members_as_percent_of_their_mean_size": 7.4}, "HSE06 against r²SCAN+rVV10": {"on_each_member's_sign": {"agree": 3, "disagree": 0}, "on_each_pair's_order": {"agree": 2, "disagree": 0, "too_close_to_tell": 1}, "mean_difference": -3.53, "mean_absolute_difference_as_percent_of_the_mean_size": 4.9, "mean_absolute_difference_in_changes_between_members_as_percent_of_their_mean_size": 14.2}}}, {"quantity": "the barrier to uniform reversal across the cation planes, in meV per formula unit", "methods_and_checks": ["DFT, from structures that the learned potential PET-MAD proposed. Each semilocal functional has its own relaxations, and any other method is a single point on those of r²SCAN+rVV10. A barrier is its top over the starting state, so it leaves out the larger climb from any lower structure on the way. Barriers have no measured values. The nearest checks against measurements follow, for r²SCAN+rVV10. The steepest slope of a uniform reversal's energy against its polarisation, on the route where it's least, against the coercive fields along c of (111) HfO2 films with Ce, Y or Zr: 7.7 times as large on 5 values (mark 50%). This missed our marks. Films switch by nuclei and moving walls."], "members": [{"member": "n = 0 (Hf32O64)", "r²SCAN+rVV10": 167.7, "r²SCAN": 182.0, "PBEsol": 170.5, "LDA": 166.2, "HSE06": 200.1, "RPA@r²SCAN": 180.2}, {"member": "n = 1 (Hf30In2O63)", "r²SCAN+rVV10": 180.3, "r²SCAN": 190.2, "PBEsol": 178.7, "LDA": 178.5, "HSE06": 205.9}, {"member": "n = 2 (Hf28In4O62)", "r²SCAN+rVV10": 158.1, "r²SCAN": 166.5, "PBEsol": 154.1, "LDA": 154.4, "HSE06": 179.5}, {"member": "n = 3 (Hf26In6O61)", "note": "Its own record lists a doubt. In LDA, the reversed state of the route across the cation planes relaxed to a structure nearer to the tetragonal phase.", "r²SCAN+rVV10": 186.5, "r²SCAN": 190.4, "PBEsol": 179.4, "HSE06": 203.3}], "agreement": {"margin": 2.0, "all methods": {"on_each_member's_sign": {"agree": 4, "disagree": 0}, "on_each_pair's_order": {"agree": 5, "disagree": 1}}, "r²SCAN against r²SCAN+rVV10": {"on_each_member's_sign": {"agree": 4, "disagree": 0}, "on_each_pair's_order": {"agree": 5, "disagree": 0, "too_close_to_tell": 1}, "mean_difference": 9.12, "mean_absolute_difference_as_percent_of_the_mean_size": 5.3, "mean_absolute_difference_in_changes_between_members_as_percent_of_their_mean_size": 33.4}, "PBEsol against r²SCAN+rVV10": {"on_each_member's_sign": {"agree": 4, "disagree": 0}, "on_each_pair's_order": {"agree": 5, "disagree": 0, "too_close_to_tell": 1}, "mean_difference": -2.48, "mean_absolute_difference_as_percent_of_the_mean_size": 2.2, "mean_absolute_difference_in_changes_between_members_as_percent_of_their_mean_size": 32.8}, "HSE06 against r²SCAN+rVV10": {"on_each_member's_sign": {"agree": 4, "disagree": 0}, "on_each_pair's_order": {"agree": 5, "disagree": 1}, "mean_difference": 24.1, "mean_absolute_difference_as_percent_of_the_mean_size": 13.9, "mean_absolute_difference_in_changes_between_members_as_percent_of_their_mean_size": 52.1}, "LDA against r²SCAN+rVV10": {"on_each_member's_sign": {"agree": 3, "disagree": 0}, "on_each_pair's_order": {"agree": 3, "disagree": 0}, "mean_difference": -2.33, "mean_absolute_difference_as_percent_of_the_mean_size": 1.4, "mean_absolute_difference_in_changes_between_members_as_percent_of_their_mean_size": 9.9}}}, {"quantity": "the barrier on the lowest free path found, in meV per formula unit", "methods_and_checks": ["DFT, from structures that the learned potential PET-MAD proposed. Each semilocal functional has its own relaxations, and any other method is a single point on those of r²SCAN+rVV10. A barrier is its top over the starting state, so it leaves out the larger climb from any lower structure on the way. On a free path the rows of atoms needn't reverse in step, so its barrier depends on the cell's size. The main method is r²SCAN+rVV10. The other methods have only the saddle that is highest in the main one. Barriers have no measured values. The nearest checks against measurements follow, for r²SCAN+rVV10. The steepest slope of a uniform reversal's energy against its polarisation, on the route where it's least, against the coercive fields along c of (111) HfO2 films with Ce, Y or Zr: 7.7 times as large on 5 values (mark 50%). This missed our marks. Films switch by nuclei and moving walls."], "members": [{"member": "n = 0 (Hf32O64)", "r²SCAN+rVV10": 60.9, "r²SCAN": 65.4, "PBEsol": 60.0, "LDA": 59.7}, {"member": "n = 1 (Hf30In2O63)", "r²SCAN+rVV10": 58.3, "r²SCAN": 57.1, "PBEsol": 53.7, "LDA": 53.1, "HSE06": 53.5}, {"member": "n = 2 (Hf28In4O62)", "note": "Its own record lists a doubt. r²SCAN+rVV10 found no saddle near the free path's top, which was only relaxed across PET-MAD's path, and wasn't relaxed in other functionals. ", "HSE06": 41.9}, {"member": "n = 3 (Hf26In6O61)", "note": "Not every route had a reversed state to search towards. Its own record lists a doubt. In LDA no saddle was found near the free path's top, so it has no value there.", "r²SCAN+rVV10": 45.6, "r²SCAN": 44.8, "PBEsol": 44.3, "HSE06": 43.2}]}, {"quantity": "the polarisation that reverses by the tetragonal structure, in μC/cm²", "methods_and_checks": ["DFT, from structures that the learned potential PET-MAD proposed. Each semilocal functional has its own relaxations, and any other method is a single point on those of r²SCAN+rVV10. The nearest checks against measurements follow, for r²SCAN+rVV10. The polarisation by the tetragonal route, against spontaneous ones inferred from Y-doped HfO2 films: 12% off on 3 values (mark 20%). This met our marks. That polarisation, against √3 times the remanent one of (111) HfO2 films with Ce, Y or Zr: 2.1 times as large on 5 values (mark 20%); the changes are 46% off; 2 of 2 go the right way. This missed our marks. A remanent value counts only the part of a film that is polar and switches."], "members": [{"member": "n = 0 (Hf32O64)", "r²SCAN+rVV10": 53.9, "r²SCAN": 52.2, "PBEsol": 54.4, "LDA": 56.9}, {"member": "n = 1 (Hf30In2O63)", "r²SCAN+rVV10": 50.0, "r²SCAN": 48.5, "PBEsol": 50.5, "LDA": 52.7}, {"member": "n = 2 (Hf28In4O62)", "r²SCAN+rVV10": 42.8, "r²SCAN": 41.1, "PBEsol": 43.1, "LDA": 45.2}, {"member": "n = 3 (Hf26In6O61)", "note": "No value, as the reversed state relaxed to a structure nearer to the tetragonal phase."}], "agreement": {"margin": 0.3, "all methods": {"on_each_member's_sign": {"agree": 3, "disagree": 0}, "on_each_pair's_order": {"agree": 3, "disagree": 0}}, "r²SCAN against r²SCAN+rVV10": {"on_each_member's_sign": {"agree": 3, "disagree": 0}, "on_each_pair's_order": {"agree": 3, "disagree": 0}, "mean_difference": -1.63, "mean_absolute_difference_as_percent_of_the_mean_size": 3.3, "mean_absolute_difference_in_changes_between_members_as_percent_of_their_mean_size": 1.8}, "PBEsol against r²SCAN+rVV10": {"on_each_member's_sign": {"agree": 3, "disagree": 0}, "on_each_pair's_order": {"agree": 3, "disagree": 0}, "mean_difference": 0.433, "mean_absolute_difference_as_percent_of_the_mean_size": 0.9, "mean_absolute_difference_in_changes_between_members_as_percent_of_their_mean_size": 1.8}, "LDA against r²SCAN+rVV10": {"on_each_member's_sign": {"agree": 3, "disagree": 0}, "on_each_pair's_order": {"agree": 3, "disagree": 0}, "mean_difference": 2.7, "mean_absolute_difference_as_percent_of_the_mean_size": 5.5, "mean_absolute_difference_in_changes_between_members_as_percent_of_their_mean_size": 5.4}}}, {"quantity": "the polarisation that reverses across the cation planes, in μC/cm²", "methods_and_checks": ["DFT, from structures that the learned potential PET-MAD proposed. Each semilocal functional has its own relaxations, and any other method is a single point on those of r²SCAN+rVV10. The nearest checks against measurements follow, for r²SCAN+rVV10. The polarisation by the tetragonal route, against spontaneous ones inferred from Y-doped HfO2 films: 12% off on 3 values (mark 20%). This met our marks. That polarisation, against √3 times the remanent one of (111) HfO2 films with Ce, Y or Zr: 2.1 times as large on 5 values (mark 20%); the changes are 46% off; 2 of 2 go the right way. This missed our marks. A remanent value counts only the part of a film that is polar and switches."], "members": [{"member": "n = 0 (Hf32O64)", "r²SCAN+rVV10": 68.2, "r²SCAN": 69.3, "PBEsol": 67.7, "LDA": 67.4}, {"member": "n = 1 (Hf30In2O63)", "r²SCAN+rVV10": 68.4, "r²SCAN": 69.3, "PBEsol": 68.0, "LDA": 67.8}, {"member": "n = 2 (Hf28In4O62)", "r²SCAN+rVV10": 69.3, "r²SCAN": 70.1, "PBEsol": 68.9, "LDA": 69.0}, {"member": "n = 3 (Hf26In6O61)", "note": "Its own record lists a doubt. In LDA, the reversed state of the route across the cation planes relaxed to a structure nearer to the tetragonal phase.", "r²SCAN+rVV10": 71.4, "PBEsol": 71.1}]}]}